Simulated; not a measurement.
{"formula": "Mg2MoB6", "space_group": "P6/mmm", "property": "electric field gradients and quadrupole couplings", "method": {"name": "r²SCAN", "program": "dft", "known_error": "In our tests on 74 crystals, none a known magnet or with a U, 83 quadrupole couplings lay typically 10% from the measured ones, but small ones can be far off, and in four salts with nearly degenerate d orbitals Fe's Mössbauer splittings were mostly 1.6 to 3 times too large."}, "notes": ["The gradients are for atoms at rest. Vzz is the tensor's principal value of largest size. A coupling is the size of eQVzz/h, for the isotope's tabulated quadrupole moment Q (Stone, IAEA, INDC(NDS)-0833, 2021).", "The gradients are those of the magnetic state, whose order, uneven filling of the orbitals or slight distortion can give a site a gradient or an asymmetry that the structure's symmetry forbids. Where it makes a site's atoms differ, the largest is given. An NQR line leaves out the hyperfine field of that order, which would split it."], "caution": "Some of these results are doubtful; see the notes after them.", "structure": {"cell": {"a": 5.295, "c": 3.342}, "sites": [["Mg", "2c", "1/3", "2/3", 0], ["Mo", "1a", 0, 0, 0], ["B", "6k", 0.3295, 0, 0.5]], "relaxed_in": "r²SCAN", "starting_structure": "a calculated one from the Alexandria database"}, "values": {"sites": {"Mg": {"Vzz_1e21_V_per_m2": -0.08, "asymmetry": 0.07, "isotope": "25Mg", "quadrupole_coupling_size_MHz": 0.367, "highest_NQR_line_MHz": 0.11}, "Mo": {"Vzz_1e21_V_per_m2": 4.72, "asymmetry": 0.02, "isotope": "95Mo", "quadrupole_coupling_size_MHz": 2.51, "highest_NQR_line_MHz": 0.753}, "B": {"Vzz_1e21_V_per_m2": 1.16, "asymmetry": 0.12, "Vzz_axis": "along c", "isotope": "11B", "quadrupole_coupling_size_MHz": 1.14, "highest_NQR_line_MHz": 0.57}}}, "ground_state": {"method": "r²SCAN", "program": "dft", "energy_above_hull_meV_per_atom": 0, "magnetic_order": "antiferromagnetic"}, "notes_on_the_results": {"notes": ["By Löwdin's projections, B's p orbital along the axis of Vzz holds 0.93 electrons, and the two across it 0.95 each on average. These counts move charge from anions to cations, so they compare only between sites with like neighbours, and to about 0.03 electron. In our tests an imbalance of under 0.2 electron followed the gradient poorly.", "At Mg and Mo, a coarser mesh of k-points may change the gradient by up to a quarter, or by 0.04 × 10²¹ V/m² where it is small.", "The remaining notes are on the crystal's structure and ground state.", "Only some starts reach its moments, and DFT often gives such a metal moments that the real one lacks, so this one's may not be real."]}, "run_times": {"this_property": ["r²SCAN single point with electric field gradients, 2 runs (36 atoms, spin-polarised): 32 s (168 k-points) and 61 s (336 k-points) on 16 vCPUs (AMD EPYC).", "r²SCAN single point (36 atoms, 280 k-points, spin-polarised): 74 s on 16 vCPUs (AMD EPYC).", "Together these used 45 vCPU-minutes."]}}